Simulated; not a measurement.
{"formula": "Ge3As4", "space_group": "P-43m", "property": "piezoelectric response", "method": {"name": "r²SCAN, from the Berry phases and stresses of strained cells, the Born charges and the vibrations at Γ, at 0 K", "program": "dft", "known_error": "In our tests of r²SCAN on three crystals like wurtzite, d₃₃ was 2 to 20% from the measured one, and a soft crystal's coefficients, or those whose electrons' and atoms' parts largely cancel, can be much further off."}, "notes": ["The coefficients are the independent ones of one domain, in Voigt's notation, with x along a and y in the plane of a and b. e is for a held strain, and d for a free crystal. Both change sign in the inverted crystal."], "caution": "The crystal's structure or ground state is in some doubt; see the notes after the results.", "values": {"largest_longitudinal_e_C_per_m2": 0.42, "largest_longitudinal_d_pC_per_N": 4.9, "largest_shear_d_pC_per_N": 8.5, "size_of_hydrostatic_d_pC_per_N": 0.0, "largest_longitudinal_g_mV_m_per_N": 30.5, "largest_thickness_coupling_k2_percent": 1.0, "largest_shear_thickness_coupling_k2_percent": 1.9, "largest_clamped_film_e31f_C_per_m2": 0.37, "largest_harvesting_figure_GPa": 0.85, "e_C_per_m2": {"e14": 0.37}, "d_pC_per_N": {"d14": 8.5}, "elastic_constants_GPa": {"C11": 91.4, "C12": 37.5, "C44": 43.0}}, "structure": {"cell": {"a": 5.463}, "sites": [["Ge", "3c", 0, 0.5, 0.5], ["As", "4e", 0.2207, 0.2207, 0.2207]], "relaxed_in": "r²SCAN", "starting_structure": "a calculated one from the Materials Project"}, "ground_state": {"method": "r²SCAN", "program": "dft", "energy_above_hull_meV_per_atom": 56, "magnetic_order": "none"}, "notes_on_the_results": {"notes": ["The longitudinal e is largest in size along [111], at +0.42 C/m². Of that, −0.03 comes from the electrons with the atoms held, and +0.45 from the atoms' shifts, to which the vibration at 279 cm⁻¹ (67% Ge and 33% As, by kinetic energy) gives +0.29.", "A plate's most nearly longitudinal thickness vibration has a coupling k² of up to 1.0%, with the plate's normal along [111]. Along it, the static permittivity with the cell held is 17.9, and the stiffness against stretching is 113 GPa. A shear thickness vibration's k² is up to 1.9%, with the normal along [110]. Its motion is along (x, y, z) = (0.00, 0.00, 1.00), with an e of 0.37 C/m² in size and a stiffness at zero field of 43.0 GPa. The static permittivity along that normal is 17.9.", "In a film that its substrate holds in the plane, the transverse coefficient e₃₁,f, which is the charge on its faces for a stretch in the plane, is up to 0.37 C/m² in size, with the film's normal along [001]. With that normal, e₃₁,f is −0.37 C/m² for a stretch along (x, y, z) = (0.71, −0.71, 0.00), against +0.37 for one across that. Of the −0.37, +0.03 comes from the electrons with the atoms held, and −0.40 from the atoms' shifts, to which the vibration at 279 cm⁻¹ (67% Ge and 33% As, by kinetic energy) gives −0.26. The harvesting figure e₃₁,f²/ε is up to 0.85 GPa, with the normal along [001], where the film's relative permittivity is 17.9.", "In size, the largest longitudinal d is 4.9 pC/N, along [111]. The largest voltage coefficient g of a plate with electrodes on its faces, which is d over the free crystal's permittivity, both along its normal, is 30.5 mV m/N, along [111]. The largest shear coefficient of any cut is 8.5 pC/N in size, with the field along [001], and the shear in the plane normal to the field. The crystal isn't polar, so an equal pressure on all sides gives no polarisation.", "The remaining notes are on the crystal's structure and ground state.", "In r²SCAN, a gap as narrow as this crystal's is often half the real one, or less."]}, "run_times": {"this_property": ["r²SCAN DFPT Γ-point phonons, permittivity and Born charges with their ground state (7 atoms, 256 k-points, 11×11×11 k-mesh for the density and further k-points of its own for the field's response): 39 s on 16 vCPUs (AMD EPYC).", "r²SCAN single point with Berry-phase polarisation, 3 runs (7 atoms, 9×9×9 k-mesh): 10 to 24 s each on 4 vCPUs (AMD EPYC), summing to 57 s.", "Together these used 14 vCPU-minutes."]}}